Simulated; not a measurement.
{"formula": "Fe2Pd6Pt", "space_group": "P2_1/c", "property": "plasma frequency and Fermi velocity", "method": {"name": "r²SCAN", "program": "The DFT code and BoltzTraP2 26.3.1", "known_error": "In our tests on 28 metals, its plasma frequencies missed the measured ones by 13% in the median and were mostly too high, most of all in the magnets Fe and FeSn, at 1.7 and 2.6 times the measured."}, "notes": ["BoltzTraP2 interpolated the bands from 4438 irreducible k-points. The sums over the Fermi surface are at 300 K, without spin–orbit coupling. The plasma frequency is Drude's, unscreened. All electrons are taken to have one mean free path λ, which isn't calculated. Correlations that make electrons heavier are left out.", "These are the figures of the magnetic order that is given, and can change much with that order.", "The remaining notes are on the crystal's structure and ground state.", "r²SCAN puts the magnetic metals Cr, Fe and Co too low in energy beside many of their compounds, so one that has been made can seem unstable, most of all where that element is among its competing phases.", "r²SCAN can give a metal moments that are too large, or that the real one lacks, and can choose the wrong order."], "structure": {"cell": {"a": 5.22, "b": 7.57, "c": 6.753, "beta": 97.47}, "sites": [["Fe", "4e", 0.1582, 0.1658, 0.6639], ["Pd", "4e", 0.1601, 0.6647, 0.1685], ["Pd", "4e", 0.3277, 0.5011, 0.8365], ["Pd", "4e", 0.4698, 0.1712, 0.9901], ["Pt", "2a", 0, 0, 0]], "relaxed_in": "r²SCAN", "starting_structure": "a calculated one from the Alexandria database"}, "values": {"plasma_frequency_eV": 3.61, "rms_fermi_velocity_1e5_m_per_s": 3.6, "resistivity_times_mean_free_path_1e-16_ohm_m2": 18.0, "lowest_plasma_frequency_eV": 3.16, "highest_plasma_frequency_eV": 4.22, "resistivity_times_mean_free_path_along_best_axis_1e-16_ohm_m2": 14.0, "resistivity_times_mean_free_path_along_worst_axis_1e-16_ohm_m2": 24.3, "spin_polarisation_of_current_percent": 60}, "ground_state": {"method": "r²SCAN", "program": "dft", "energy_above_hull_meV_per_atom": 67, "magnetic_order": "ferromagnetic"}, "notes_on_the_results": {"notes": ["The plasma frequency is 4.22 eV at 10° from [101], 3.38 along b and 3.16 at 4° from [10−1], with a root mean square of 3.61.", "The resistivity times λ is 14.0 × 10⁻¹⁶ Ω m² at 12° from [101], 18.6 along b and 24.3 at 2° from [10−1], with a harmonic mean of 18.0.", "The mean plasma frequency is 3.23 eV for the majority spin and 1.63 eV for the minority spin, which add in squares. In these sums the two spins have 0.13 and 0.44 states per eV and atom, with root-mean-square velocities of 6.81 and 1.84 × 10⁵ m/s. With one relaxation time, the current's spin polarisation is 60%, in favour of the majority spin."]}, "run_times": {"this_property": ["r²SCAN single point with band energies, 43 runs (18 atoms, 360 k-points, spin-polarised): from 62 s (bands at 160 k-points) to 3.2 min (bands at 211 k-points) on 16 vCPUs, summing to 93 min.", "BoltzTraP2, band interpolation and Boltzmann transport, 4 runs (18 atoms): from 11 s (21 bands, 90 irreducible k-points) to 25 s (22 bands, 1,632 irreducible k-points) on 4 vCPUs (AMD EPYC), summing to 65 s.", "BoltzTraP2, band interpolation and Boltzmann transport (18 atoms, 23 bands, 4,438 irreducible k-points): 68 s on 32 vCPUs (AMD EPYC).", "Together these used 26 vCPU-hours."]}}